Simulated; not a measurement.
{"formula": "Na3PtRh3O8", "space_group": "R-3m", "property": "refractive index and optical absorption", "method": {"name": "r²SCAN by independent particles, moved to HSE06's gap, without excitons, local fields, phonons or spin–orbit coupling", "program": "dft", "known_error": "In our tests on 54 crystals with direct gaps over 1.2 eV, it missed the refractive index measured below the gap by 3% on average, while Abbe numbers were about a quarter too high, and absorption near the edge was often only half the measured."}, "notes": ["If p, d or f levels of Pt form a band edge, spin–orbit coupling mixes them, which can brighten a weak or forbidden transition, though not one that parity forbids.", "If this gap lies between the filled and the empty d levels of Pt and Rh, excitations within that shell can absorb light far below it.", "The onsets share the error of HSE06's gap. In our tests on 13 compounds of Ru, Rh or Os without moments, to which it gave under 2.3 eV, HSE06's gap was always wider than the measured one, by 0.35 eV on average.", "Coordinates of k are in the reciprocal axes of the conventional cell.", "The remaining notes are on the crystal's structure and ground state.", "In our tests on compounds of Rh, Ir, Pd, Pt or Au with oxygen or a halogen, the gap in r²SCAN was typically 30 to 50% narrower than HSE06's, which may itself be too wide."], "structure": {"cell": {"a": 6.196, "c": 15.658}, "sites": [["Na", "9d", 0.5, 0, 0.5], ["Pt", "3a", 0, 0, 0], ["Rh", "9e", 0.5, 0, 0], ["O", "6c", 0, 0, 0.2668], ["O", "18h", 0.1646, 0.8354, 0.0646]], "relaxed_in": "r²SCAN", "starting_structure": "a calculated one from the Alexandria database"}, "values": {"refractive_index_at_long_wavelengths": 2.3, "electronic_permittivity": 5.27, "refractive_index_at_589_nm": 2.4, "refractive_index_at_589_nm_by_polarisation": {"across c": 2.54, "along c": 2.1}, "birefringence_at_long_wavelengths": 0.377, "birefringence_at_589_nm": 0.44, "abbe_number": 15, "onset_of_direct_absorption_at_1_per_μm_eV": 3.2, "onset_above_band_gap_eV": 0.05, "onset_of_direct_absorption_at_10_per_μm_eV": 3.72, "direct_absorption_at_589_nm_per_μm": 0, "efficiency_of_an_ideal_solar_cell_0.5_μm_thick_by_direct_absorption_percent": 2.6}, "ground_state": {"method": "r²SCAN", "program": "dft", "energy_above_hull_meV_per_atom": 15, "magnetic_order": "none"}, "notes_on_the_results": {"notes": ["Every transition is moved up by 1.46 eV, which makes the least direct gap 3.18 eV, as in HSE06. The band gap in HSE06 is 3.15 eV, and without phonons nothing is absorbed between the two.", "The transition across r²SCAN's least direct gap, at a point near k = (0, 0.43, 1), is weak: its Kane energy 2|p|²/m is 0.06 eV, as a mean over polarisations (0.05 across c and 0.07 along c). The first transition at that point whose mean Kane energy is 1 eV or more lies 2.82 eV higher.", "The polarisations' onsets lie close together: their spread, from where one reaches 1 per μm to where all do, is 0.02 eV.", "Up to 10 eV, the mean ε₂, smoothed by 0.1 eV, has peaks of 5.5 at 4.4 eV, 7.5 at 6.3 eV, 9.5 at 7.5 eV and 9.3 at 8.4 eV.", "Sunlight (AM1.5G) offers 1.2 mA/cm² above the band gap of 3.15 eV, of which a film 500 nm thick on a mirror, with no reflection at its front, absorbs 1.0. With only the radiative loss of a perfect absorber with that gap, a film's efficiency would be 2.6%.", "Spin–orbit coupling, which is left out, widens the band gap by 0.05 eV, but hardly changes the least direct one."]}, "run_times": {"this_property": ["HSE06 single point with band energies (15 atoms, 4×4×4 k-mesh, bands at 2 k-points): 30 s on 16 vCPUs (Intel Xeon).", "r²SCAN single point with independent-particle optics (15 atoms, 98 k-points, 133 bands, k·p interpolation between the k-points): 31 s on 4 vCPUs (AMD EPYC).", "r²SCAN single point with independent-particle optics (15 atoms, 98 k-points, 1 k-point for the optics, 41 empty bands): 8 s on 4 vCPUs (AMD EPYC).", "Together these used 11 vCPU-minutes."]}}